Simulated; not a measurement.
{"subject": "Diffusion of W along the Σ9 (114)[1-10] symmetric tilt boundary of Ir (fcc)", "series": ["Solutes and the host's own atoms diffusing along the Σ9 (114)[1-10] symmetric tilt boundary of Ir (fcc), in which the moving element changes", "Diffusion of W along grain boundaries of Ir (fcc), in which the boundary changes", "Diffusion of W along the Σ9 (114)[1-10] symmetric tilt boundary of metals, in which the host changes"], "method": "Plane-wave PAW r²SCAN, at a cutoff of 570 eV, with no spin–orbit coupling, zero-point energy, tunnelling or entropy. The periodic cell has 200 sites and one defect, 10.9 Å from its images. Its size is fixed, as are the atoms at its second boundary, 11.6 Å away. The perfect crystal's cell has 108 sites, and meshes that are about as dense. A learned potential proposed the defect's forms and the hops between them, some of several atoms at once, within about 4.5 Å of the boundary. An optimiser of ours then relaxed on r²SCAN's forces the forms that might be lowest, and the forms and saddles of the lowest routes, aiming at 0.03 eV/Å, on 4 k-points and with a Gaussian smearing of 0.25 eV. Those runs had no spin. It passed by those of the host's hops that the potential, corrected by the case's DFT results, put about 0.3 eV or more under their route's top. For some lesser hop it found only a path that stays under the route's top, and no saddle. Hops in which atoms pass from site to site in a ring round the cell were left out. Each relaxed hop was traced from end to end, in steps that move no atom by more than about 1 Å, so a short one may have no points but its ends and its top. No frequencies were calculated. Each energy is a single point on 21 k-points, with a search for lower electronic states, extrapolated from a smearing of 0.15 eV. There the program solves a few k-points and interpolates to the rest, and the search's trials take a coarser mesh. The other methods are such single points on r²SCAN's deciding structures, on 21 k-points, scaled to their own volume of Ir: PBEsol (330 eV, lengths × 0.9959) and RPBE (330 eV, lengths × 1.011). Lengths, charges and moments are r²SCAN's. A route is a chain of hops that carries W on without end, at least partly along the named direction, and its migration barrier is its highest point over that defect's lowest form. A guest and its vacancy or extra atom travel together, within about half the cell's width, so routes on which they part are left out. Each activation energy counts from the lowest state in its own cell, so where the boundary binds the mover it can have a higher one than the crystal and still carry more. An activation energy adds the cost of forming that defect from the lowest state of W in the same cell, with the host's atoms taken from or given to the perfect crystal.", "known_errors": "In random cases without a gap, a second search, twice as hard and on another potential, changed the easiest direction's value by 0.03 eV on average (2% of the mean value), and by over 0.1 eV in 4 of 32, and the other direction's by 0.02 eV on average (1% of the mean value), and by over 0.1 eV in 3 of 32. In tests, mostly of metals' grain boundaries, a new search in a cell of about twice the area changed the easiest direction's value by 0.15 eV on average (8% of the mean value), and by over 0.1 eV in 7 of 12, and the other direction's by 0.13 eV on average (6% of the mean value), and by over 0.1 eV in 3 of 11. One ordered boundary or interface at 0 K isn't a real one, which is more disordered and has many routes.", "lab_check": "This sort missed its lab check, of activation energies in metals. Differences between guests in one metal were off by 0.41 eV, or 148% of their measured size. Differences between metals' self-diffusion were off by 0.50 eV, or 54% of their measured size. Most guests' measurements are of the triple product, which includes segregation, and were compared with the route's top over the guest in the perfect crystal. The median of three of our higher-energy boundaries stood for a polycrystal. Each was taken in its easiest direction, though a real polycrystal needs the harder ones too.", "clean_boundary": {"method": "r²SCAN", "crystal": "fcc", "sigma": 9, "disorientation_deg": 38.94, "energy_J_m2": 1.63, "excess_volume_A": 0.31, "work_of_separation_J_m2": 4.76, "roomiest_hole_radius_A": 2.07, "roomiest_hole_radius_in_the_bulk_A": 1.92, "repeat_in_coincidence_cells": 1, "found_by": "A search of 18,417 trials on interatomic potentials, ranked by the learned PET-MAD, varied the grains' slide, the boundary's number of atoms and its repeat, at the crystal's composition. r²SCAN relaxed the lowest candidates, and this is the lowest of those that ended soundly, or the simplest that ties with it. Another form lies within 3% of its energy."}, "in_the_perfect_crystal": [{"defect": "W on a site", "searched": {"PET-MAD": {"starts": 5, "forms": 1}, "r²SCAN": {"forms": 1}}, "forms": [{"form": "A", "W": {"neighbours_A": {"Ir": [2.7, 2.7, 2.7, 2.7, 2.7, 2.7, 2.7, 2.7, 2.7, 2.7, 2.7, 2.7]}, "next_atom_beyond_those_A": 3.85, "Voronoi_volume_A3": 14.0, "from_the_nearest_Ir_site_A": 0.0, "Bader_charge_e": 1.37}, "over_the_lowest_form_eV": {"r²SCAN": 0.0}}], "lowest_form_over_the_lowest_state_of_W_here_eV": {"r²SCAN": 0.0, "PBEsol": 0.0, "RPBE": 0.0}}, {"defect": "W in place of Ir, with one Ir vacancy", "searched": {"PET-MAD": {"starts": 20, "forms": 6, "paths": 12}, "r²SCAN": {"forms": 3, "paths": 2}}, "forms": [{"form": "A", "W": {"neighbours_A": {"Ir": [2.68, 2.68, 2.68, 2.68, 2.71, 2.71, 2.71, 2.72, 2.72, 2.72, 2.72, 2.76]}, "next_atom_beyond_those_A": 3.82, "Voronoi_volume_A3": 14.0, "from_the_nearest_Ir_site_A": 0.04, "Bader_charge_e": 1.38}, "emptiest_Ir_site_before_it_was_emptied": {"neighbours_A": {"Ir": [2.72, 2.72, 2.72, 2.72, 2.72, 2.72, 2.72, 2.72, 2.72, 2.72, 2.72, 2.72]}, "next_atom_beyond_those_A": 3.84, "Voronoi_volume_A3": 14.2}, "nearest_atom_to_that_site_now_A": 2.68, "W_to_that_A": 5.39, "over_the_lowest_form_eV": {"r²SCAN": 0.0}}, {"form": "B", "W": {"neighbours_A": {"Ir": [2.7, 2.7, 2.7, 2.7, 2.7, 2.7, 2.7, 2.71, 2.71, 2.71, 2.71, 2.71]}, "next_atom_beyond_those_A": 3.84, "Voronoi_volume_A3": 14.0, "from_the_nearest_Ir_site_A": 0.0, "Bader_charge_e": 1.37}, "emptiest_Ir_site_before_it_was_emptied": {"neighbours_A": {"Ir": [2.72, 2.72, 2.72, 2.72, 2.72, 2.72, 2.72, 2.72, 2.72, 2.72, 2.72, 2.72]}, "next_atom_beyond_those_A": 3.84, "Voronoi_volume_A3": 14.2}, "nearest_atom_to_that_site_now_A": 2.66, "W_to_that_A": 7.19, "over_the_lowest_form_eV": {"r²SCAN": 0.06}}, {"form": "C", "W": {"neighbours_A": {"Ir": [2.66, 2.66, 2.66, 2.66, 2.69, 2.7, 2.71, 2.73, 2.73, 2.73, 2.73]}, "next_atom_beyond_those_A": 3.78, "Voronoi_volume_A3": 14.9, "from_the_nearest_Ir_site_A": 0.05, "Bader_charge_e": 1.37}, "emptiest_Ir_site_before_it_was_emptied": {"neighbours_A": {"Ir": [2.72, 2.72, 2.72, 2.72, 2.72, 2.72, 2.72, 2.72, 2.72, 2.72, 2.72, 2.72]}, "next_atom_beyond_those_A": 3.84, "Voronoi_volume_A3": 14.2}, "nearest_atom_to_that_site_now_A": 2.67, "W_to_that_A": 2.67, "over_the_lowest_form_eV": {"r²SCAN": 0.25}}], "lowest_form_over_the_lowest_state_of_W_here_eV": {"r²SCAN": 1.58, "PBEsol": 1.82, "RPBE": 1.5}, "main_hops": [{"hop": 1, "between_forms": ["C", "C"], "atoms_that_move_A": [["W", 2.62]], "W_at_the_top": {"neighbours_A": {"Ir": [2.46, 2.47, 2.47, 2.47, 2.93, 2.93, 2.93, 2.93]}, "next_atom_beyond_those_A": 3.59, "Voronoi_volume_A3": 17.6, "Bader_charge_e": 1.36}, "top_over_its_two_ends_eV": {"r²SCAN": [3.04, 3.04]}, "top_over_the_lowest_form_eV": {"r²SCAN": 3.29}}], "lowest_route_in_any_direction": {"hops_in_a_repeat": 4, "repeat_A": 2.72, "highest_hop": 1, "migration_barrier_eV": {"r²SCAN": 3.29, "PBEsol": 3.34, "RPBE": 3.08}}}, {"defect": "W as an interstitial, or on a site beside an interstitial Ir atom", "not_calculated": "The learned potential put this defect's forms, and any routes that it found, over 1 eV above another's."}], "at_the_boundary": [{"defect": "W on a site", "searched": {"PET-MAD": {"starts": 35, "forms": 19}, "r²SCAN": {"forms": 4}}, "forms": [{"form": "A", "W": {"height_A": 0.8, "neighbours_A": {"Ir": [2.66, 2.67, 2.68, 2.68, 2.72, 2.72, 2.73, 2.73, 2.76, 2.77, 3.08, 3.08]}, "next_atom_beyond_those_A": 3.83, "Voronoi_volume_A3": 15.0, "from_the_nearest_Ir_site_A": 0.16, "Bader_charge_e": 1.37}, "over_the_lowest_form_eV": {"r²SCAN": 0.0}}], "lowest_form_over_the_lowest_state_of_W_here_eV": {"r²SCAN": 0.0, "PBEsol": 0.0, "RPBE": 0.0}}, {"defect": "W in place of Ir, with one Ir vacancy", "searched": {"PET-MAD": {"starts": 292, "forms": 288, "paths": 533}, "r²SCAN": {"forms": 31, "paths": 17, "further_tops_looked_at": 3}}, "forms": [{"form": "A", "W": {"height_A": 0.79, "neighbours_A": {"Ir": [2.66, 2.67, 2.68, 2.69, 2.73, 2.73, 2.74, 2.74, 2.77, 2.77, 3.04, 3.08]}, "next_atom_beyond_those_A": 3.81, "Voronoi_volume_A3": 15.0, "from_the_nearest_Ir_site_A": 0.18, "Bader_charge_e": 1.36}, "emptiest_Ir_site_before_it_was_emptied": {"height_A": 2.72, "neighbours_A": {"Ir": [2.61, 2.61, 2.64, 2.65, 2.65, 2.66, 2.66, 2.66, 2.72, 2.72, 2.84]}, "next_atom_beyond_those_A": 3.71, "Voronoi_volume_A3": 14.2}, "nearest_atom_to_that_site_now_A": 2.5, "W_to_that_A": 6.6, "over_the_lowest_form_eV": {"r²SCAN": 0.0}}, {"form": "B", "W": {"height_A": 0.8, "neighbours_A": {"Ir": [2.65, 2.68, 2.68, 2.7, 2.72, 2.72, 2.73, 2.74, 2.75, 2.76, 3.08, 3.09]}, "next_atom_beyond_those_A": 3.81, "Voronoi_volume_A3": 15.0, "from_the_nearest_Ir_site_A": 0.15, "Bader_charge_e": 1.37}, "emptiest_Ir_site_before_it_was_emptied": {"height_A": 2.72, "neighbours_A": {"Ir": [2.61, 2.61, 2.64, 2.65, 2.65, 2.66, 2.66, 2.66, 2.72, 2.72, 2.84]}, "next_atom_beyond_those_A": 3.71, "Voronoi_volume_A3": 14.2}, "nearest_atom_to_that_site_now_A": 2.5, "W_to_that_A": 5.35, "over_the_lowest_form_eV": {"r²SCAN": 0.03}}, {"form": "C", "W": {"height_A": 0.77, "neighbours_A": {"Ir": [2.62, 2.63, 2.64, 2.65, 2.68, 2.7, 2.73, 2.79, 2.79, 2.91, 2.98]}, "next_atom_beyond_those_A": 3.79, "Voronoi_volume_A3": 15.2, "from_the_nearest_Ir_site_A": 0.08, "Bader_charge_e": 1.37}, "emptiest_Ir_site_before_it_was_emptied": {"height_A": 0.51, "neighbours_A": {"Ir": [2.61, 2.61, 2.61, 2.61, 2.69, 2.69, 2.72, 2.72, 2.87, 2.87, 2.93]}, "next_atom_beyond_those_A": 3.62, "Voronoi_volume_A3": 15.0}, "nearest_atom_to_that_site_now_A": 2.5, "W_to_that_A": 4.73, "over_the_lowest_form_eV": {"r²SCAN": 0.35}}, {"form": "D", "W": {"height_A": 1.79, "neighbours_A": {"Ir": [2.67, 2.67, 2.68, 2.69, 2.69, 2.71, 2.71, 2.74, 2.74, 2.82]}, "next_atom_beyond_those_A": 3.75, "Voronoi_volume_A3": 16.1, "from_the_nearest_Ir_site_A": 0.08, "Bader_charge_e": 1.33}, "emptiest_Ir_site_before_it_was_emptied": {"height_A": 0.46, "neighbours_A": {"Ir": [2.56, 2.61, 2.61, 2.65, 2.72, 2.72, 2.72, 2.72, 2.77, 2.77, 2.93]}, "next_atom_beyond_those_A": 3.66, "Voronoi_volume_A3": 14.6}, "nearest_atom_to_that_site_now_A": 2.43, "W_to_that_A": 2.58, "over_the_lowest_form_eV": {"r²SCAN": 0.93}}, {"form": "E", "W": {"height_A": 0.46, "neighbours_A": {"Ir": [2.49, 2.61, 2.61, 2.63, 2.63, 2.71, 2.71, 2.97, 2.97, 3.16]}, "next_atom_beyond_those_A": 3.5, "Voronoi_volume_A3": 16.4, "from_the_nearest_Ir_site_A": 0.26, "Bader_charge_e": 1.34}, "emptiest_Ir_site_before_it_was_emptied": {"height_A": 1.81, "neighbours_A": {"Ir": [2.65, 2.69, 2.69, 2.72, 2.72, 2.74, 2.74, 2.74, 2.78, 2.78, 2.82]}, "next_atom_beyond_those_A": 3.8, "Voronoi_volume_A3": 15.2}, "nearest_atom_to_that_site_now_A": 2.43, "W_to_that_A": 2.43, "over_the_lowest_form_eV": {"r²SCAN": 1.35}}], "lowest_form_over_the_lowest_state_of_W_here_eV": {"r²SCAN": 1.17, "PBEsol": 1.39, "RPBE": 1.12}, "main_hops": [{"hop": 1, "between_forms": ["C", "C"], "atoms_that_move_A": [["W", 2.72], ["Ir", 2.65], ["Ir", 2.65]], "W_at_the_top": {"height_A": 1.02, "neighbours_A": {"Ir": [2.54, 2.6, 2.61, 2.62, 2.63, 2.7, 2.76, 2.83, 2.89]}, "next_atom_beyond_those_A": 3.43, "Voronoi_volume_A3": 16.1, "Bader_charge_e": 1.38}, "top_over_its_two_ends_eV": {"r²SCAN": [1.31, 1.31]}, "top_over_the_lowest_form_eV": {"r²SCAN": 1.65}}, {"hop": 2, "between_forms": ["one that isn't listed", "one that isn't listed"], "atoms_that_move_A": [["W", 2.67]], "W_at_the_top": {"height_A": 0.85, "neighbours_A": {"Ir": [2.47, 2.48, 2.48, 2.59, 2.6, 2.75, 2.83]}, "next_atom_beyond_those_A": 3.29, "Voronoi_volume_A3": 17.3, "Bader_charge_e": 1.3}, "top_over_the_lowest_form_eV": {"r²SCAN": 2.9}}, {"hop": 3, "between_forms": ["one that isn't listed", "one that isn't listed"], "atoms_that_move_A": [["Ir", 2.75]], "Ir_at_the_top": {"height_A": 0.73, "neighbours_A": {"Ir": [2.52, 2.52, 2.53, 2.55, 2.83, 2.92, 3.08], "W": [2.57]}, "next_atom_beyond_those_A": 3.5, "Voronoi_volume_A3": 17.4, "Bader_charge_e": -0.16}, "top_over_the_lowest_form_eV": {"r²SCAN": 2.97}}, {"hop": 4, "between_forms": ["D", "E"], "atoms_that_move_A": [["W", 2.36]], "W_at_the_top": {"height_A": 1.11, "neighbours_A": {"Ir": [2.4, 2.49, 2.55, 2.68, 2.73]}, "next_atom_beyond_those_A": 3.16, "Voronoi_volume_A3": 18.5, "Bader_charge_e": 1.31}, "top_over_its_two_ends_eV": {"r²SCAN": [2.08, 1.66]}, "top_over_the_lowest_form_eV": {"r²SCAN": 3.01}}], "lowest_route_along_[1-10]": {"hops_in_a_repeat": 9, "repeat_A": {"[1-10]": 2.72, "[22-1]": 0.0}, "highest_hop": 1, "migration_barrier_eV": {"r²SCAN": 1.65, "PBEsol": 1.82, "RPBE": 1.59}}, "lowest_route_along_[22-1]": {"hops_in_a_repeat": 23, "repeat_A": {"[1-10]": 2.72, "[22-1]": 11.54}, "highest_hop": 4, "migration_barrier_eV": {"r²SCAN": 3.01, "PBEsol": 2.99, "RPBE": 2.77}}}, {"defect": "W as an interstitial, or on a site beside an interstitial Ir atom", "searched": {"PET-MAD": {"starts": 227, "forms": 111, "paths": 1328}, "r²SCAN": {"forms": 22, "paths": 14, "further_tops_looked_at": 14}}, "forms": [{"form": "A", "W": {"height_A": 0.8, "neighbours_A": {"Ir": [2.61, 2.61, 2.64, 2.68, 2.69, 2.72, 2.72, 2.74, 2.75, 2.76, 3.01, 3.01]}, "next_atom_beyond_those_A": 3.85, "Voronoi_volume_A3": 14.5, "from_the_nearest_Ir_site_A": 0.23, "Bader_charge_e": 1.4}, "Ir_atom_farthest_off_a_site": {"height_A": 1.37, "neighbours_A": {"Ir": [2.43, 2.43, 2.58, 2.6, 2.6, 2.62, 2.68, 2.69, 2.78]}, "next_atom_beyond_those_A": 3.73, "Voronoi_volume_A3": 14.2, "from_the_nearest_Ir_site_A": 1.48}, "W_to_that_A": 6.17, "host_atoms_well_off_their_sites": 3, "over_the_lowest_form_eV": {"r²SCAN": 0.0}}, {"form": "B", "W": {"height_A": 0.73, "neighbours_A": {"Ir": [2.51, 2.64, 2.66, 2.67, 2.67, 2.68, 2.69, 2.79, 2.92, 2.94, 2.98]}, "next_atom_beyond_those_A": 3.77, "Voronoi_volume_A3": 15.2, "from_the_nearest_Ir_site_A": 0.06, "Bader_charge_e": 1.37}, "Ir_atom_farthest_off_a_site": {"height_A": 0.5, "neighbours_A": {"Ir": [2.38, 2.42, 2.44, 2.46, 2.47, 2.76, 2.78, 2.78]}, "next_atom_beyond_those_A": 3.31, "Voronoi_volume_A3": 13.9, "from_the_nearest_Ir_site_A": 1.82}, "W_to_that_A": 4.38, "host_atoms_well_off_their_sites": 1, "over_the_lowest_form_eV": {"r²SCAN": 0.56}}, {"form": "C", "W": {"height_A": 1.04, "neighbours_A": {"Ir": [2.39, 2.49, 2.54, 2.61, 2.65, 2.79, 2.84, 2.89, 2.9]}, "next_atom_beyond_those_A": 3.23, "Voronoi_volume_A3": 15.3, "from_the_nearest_Ir_site_A": 0.42, "Bader_charge_e": 1.36}, "Ir_atom_farthest_off_a_site": {"height_A": 0.48, "neighbours_A": {"Ir": [2.38, 2.45, 2.45, 2.5, 2.74, 2.76, 2.84], "W": [2.39]}, "next_atom_beyond_those_A": 3.27, "Voronoi_volume_A3": 14.0, "from_the_nearest_Ir_site_A": 1.82}, "W_to_that_A": 2.39, "host_atoms_well_off_their_sites": 1, "over_the_lowest_form_eV": {"r²SCAN": 0.72}}, {"form": "D", "W": {"height_A": 1.35, "neighbours_A": {"Ir": [2.42, 2.42, 2.53, 2.59, 2.6, 2.68, 2.71, 2.71, 2.72]}, "next_atom_beyond_those_A": 3.69, "Voronoi_volume_A3": 14.2, "from_the_nearest_Ir_site_A": 1.47, "Bader_charge_e": 1.31}, "host_atoms_well_off_their_sites": 2, "over_the_lowest_form_eV": {"r²SCAN": 0.92}}, {"form": "E", "W": {"height_A": 1.0, "neighbours_A": {"Ir": [2.5, 2.53, 2.67, 2.67, 2.68, 2.68, 2.72, 2.72, 2.75, 2.75, 2.86]}, "next_atom_beyond_those_A": 3.69, "Voronoi_volume_A3": 14.3, "from_the_nearest_Ir_site_A": 0.33, "Bader_charge_e": 1.39}, "Ir_atom_farthest_off_a_site": {"height_A": 1.09, "neighbours_A": {"Ir": [2.4, 2.47, 2.55, 2.59, 2.65, 2.68, 2.71, 2.75, 3.04]}, "next_atom_beyond_those_A": 3.53, "Voronoi_volume_A3": 15.3, "from_the_nearest_Ir_site_A": 1.71}, "W_to_that_A": 4.79, "host_atoms_well_off_their_sites": 3, "over_the_lowest_form_eV": {"r²SCAN": 1.1}}, {"form": "F", "W": {"height_A": 0.69, "neighbours_A": {"Ir": [2.39, 2.54, 2.54, 2.56, 2.56, 2.59, 2.67, 2.67, 2.77, 2.77]}, "next_atom_beyond_those_A": 3.36, "Voronoi_volume_A3": 13.4, "from_the_nearest_Ir_site_A": 0.54, "Bader_charge_e": 1.34}, "Ir_atom_farthest_off_a_site": {"height_A": 0.5, "neighbours_A": {"W": [2.39], "Ir": [2.43, 2.43, 2.47, 2.47, 2.78, 2.81, 2.81]}, "next_atom_beyond_those_A": 3.4, "Voronoi_volume_A3": 14.1, "from_the_nearest_Ir_site_A": 1.87}, "W_to_that_A": 2.39, "host_atoms_well_off_their_sites": 1, "over_the_lowest_form_eV": {"r²SCAN": 1.33}}, {"form": "G", "W": {"height_A": 2.05, "neighbours_A": {"Ir": [2.36, 2.49, 2.52, 2.53, 2.56, 2.66, 2.83, 2.84]}, "next_atom_beyond_those_A": 3.13, "Voronoi_volume_A3": 14.5, "from_the_nearest_Ir_site_A": 0.58, "Bader_charge_e": 1.35}, "Ir_atom_farthest_off_a_site": {"height_A": 1.16, "neighbours_A": {"Ir": [2.31, 2.38, 2.57, 2.59, 2.63], "W": [2.36]}, "next_atom_beyond_those_A": 2.9, "Voronoi_volume_A3": 14.5, "from_the_nearest_Ir_site_A": 1.52}, "W_to_that_A": 2.36, "host_atoms_well_off_their_sites": 2, "over_the_lowest_form_eV": {"r²SCAN": 2.02}}, {"form": "H", "W": {"height_A": 0.83, "neighbours_A": {"Ir": [2.43, 2.45, 2.49, 2.51, 2.53, 2.58, 2.68, 2.84, 3.1, 3.16]}, "next_atom_beyond_those_A": 3.5, "Voronoi_volume_A3": 14.6, "from_the_nearest_Ir_site_A": 0.83, "Bader_charge_e": 1.35}, "Ir_atom_farthest_off_a_site": {"height_A": 0.48, "neighbours_A": {"W": [2.43], "Ir": [2.47, 2.51, 2.52, 2.54, 2.65, 2.7, 2.72, 2.92, 3.03]}, "next_atom_beyond_those_A": 3.52, "Voronoi_volume_A3": 13.9, "from_the_nearest_Ir_site_A": 1.63}, "W_to_that_A": 2.43, "host_atoms_well_off_their_sites": 3, "over_the_lowest_form_eV": {"r²SCAN": 3.08}}, {"form": "I", "W": {"height_A": 2.47, "neighbours_A": {"Ir": [2.36, 2.46, 2.54, 2.55, 2.59, 2.75, 2.86, 2.88, 2.99]}, "next_atom_beyond_those_A": 3.29, "Voronoi_volume_A3": 14.7, "from_the_nearest_Ir_site_A": 0.65, "Bader_charge_e": 1.35}, "Ir_atom_farthest_off_a_site": {"height_A": 2.67, "neighbours_A": {"Ir": [2.31, 2.41, 2.55, 2.62, 2.68], "W": [2.36]}, "next_atom_beyond_those_A": 2.92, "Voronoi_volume_A3": 14.3, "from_the_nearest_Ir_site_A": 1.46}, "W_to_that_A": 2.36, "host_atoms_well_off_their_sites": 3, "over_the_lowest_form_eV": {"r²SCAN": 3.39}}], "lowest_form_over_the_lowest_state_of_W_here_eV": {"r²SCAN": 2.3, "PBEsol": 2.59, "RPBE": 2.15}, "main_hops": [{"hop": 1, "between_forms": ["C", "D"], "atoms_that_move_A": [["W", 1.2], ["Ir", 0.96], ["Ir", 0.92]], "W_at_the_top": {"height_A": 1.3, "neighbours_A": {"Ir": [2.36, 2.41, 2.47, 2.54, 2.66, 2.72, 2.74, 2.83]}, "next_atom_beyond_those_A": 3.09, "Voronoi_volume_A3": 14.5, "Bader_charge_e": 1.34}, "top_over_its_two_ends_eV": {"r²SCAN": [0.41, 0.22]}, "top_over_the_lowest_form_eV": {"r²SCAN": 1.13}}, {"hop": 2, "between_forms": ["B", "E"], "atoms_that_move_A": [["Ir", 1.84], ["Ir", 0.89]], "Ir_at_the_top": {"height_A": 1.46, "neighbours_A": {"Ir": [2.41, 2.45, 2.62, 2.67, 2.67, 2.8, 2.86, 2.95]}, "next_atom_beyond_those_A": 3.05, "Voronoi_volume_A3": 15.8, "Bader_charge_e": 0.04}, "top_over_its_two_ends_eV": {"r²SCAN": [0.7, 0.16]}, "top_over_the_lowest_form_eV": {"r²SCAN": 1.26}}, {"hop": 3, "between_forms": ["G", "I"], "atoms_that_move_A": [["W", 2.11], ["Ir", 1.86], ["Ir", 1.82], ["Ir", 1.1], ["Ir", 1.01], ["Ir", 0.95], ["Ir", 0.88]], "W_at_the_top": {"height_A": 2.14, "neighbours_A": {"Ir": [2.31, 2.31, 2.4, 2.47, 2.51, 2.6]}, "next_atom_beyond_those_A": 2.92, "Voronoi_volume_A3": 13.7, "Bader_charge_e": 1.24}, "top_over_its_two_ends_eV": {"r²SCAN": [2.03, 0.65]}, "top_over_the_lowest_form_eV": {"r²SCAN": 4.04}}, {"hop": 4, "between_forms": ["H", "F"], "atoms_that_move_A": [["Ir", 2.21], ["Ir", 1.77]], "Ir_at_the_top": {"height_A": 1.15, "neighbours_A": {"W": [2.44], "Ir": [2.5, 2.52, 2.52, 2.62, 2.72, 2.8, 2.82, 2.85]}, "next_atom_beyond_those_A": 3.39, "Voronoi_volume_A3": 15.4, "Bader_charge_e": -0.14}, "top_over_its_two_ends_eV": {"r²SCAN": [0.97, 2.73]}, "top_over_the_lowest_form_eV": {"r²SCAN": 4.05}}], "lowest_route_along_[1-10]": {"hops_in_a_repeat": 9, "repeat_A": {"[1-10]": 2.72, "[22-1]": 0.0}, "highest_hop": 2, "migration_barrier_eV": {"r²SCAN": 1.26, "PBEsol": 1.21, "RPBE": 1.1}}, "lowest_route_along_[22-1]": {"hops_in_a_repeat": 16, "repeat_A": {"[1-10]": 0.0, "[22-1]": 11.53}, "highest_hop": 4, "migration_barrier_eV": {"r²SCAN": 4.05, "PBEsol": 4.14, "RPBE": 3.76}}}], "result": {"in the perfect crystal": {"carried_in_r²SCAN_by": "W in place of Ir, with one Ir vacancy", "activation_energy_eV": {"r²SCAN": 4.87, "PBEsol": 5.16, "RPBE": 4.58}}, "along [1-10]": {"carried_in_r²SCAN_by": "W in place of Ir, with one Ir vacancy", "activation_energy_eV": {"r²SCAN": 2.82, "PBEsol": 3.22, "RPBE": 2.71}}, "along [22-1]": {"carried_in_r²SCAN_by": "W in place of Ir, with one Ir vacancy", "activation_energy_eV": {"r²SCAN": 4.18, "PBEsol": 4.38, "RPBE": 3.89}}, "segregation_energy_eV_negative_if_bound": {"r²SCAN": -0.35, "PBEsol": -0.45, "RPBE": -0.34}, "easiest_top_over_the_lowest_state_in_the_perfect_crystal_eV": {"r²SCAN": 2.47, "PBEsol": 2.77, "RPBE": 2.37}, "easiest_direction_less_the_perfect_crystal_eV": {"r²SCAN": -2.04, "PBEsol": -1.95, "RPBE": -1.87}, "agreement": "The methods agree on the sign. In r²SCAN, PBEsol and RPBE the activation energy is lower along the boundary. They span 0.17 eV, or 8% of the largest.", "with_the_segregation_energy_counted": {"about": "That difference plus the segregation energy is the change in the activation energy of the flux of W, while it's dilute and in equilibrium with the perfect crystal. A strongly bound one soon fills its sites, and then gains less.", "easiest_direction_less_the_perfect_crystal_eV": {"r²SCAN": -2.39, "PBEsol": -2.4, "RPBE": -2.22}, "agreement": "The methods agree on the sign. In r²SCAN, PBEsol and RPBE that flux has a lower activation energy along the boundary. They span 0.18 eV, or 7% of the largest."}, "log10_rates": {"about": "The common logarithm of (kT/h) exp(−E/kT), per second, with that activation energy as E. The prefactor is assumed, and entropies and correlation are left out, so it may be off by a few powers of ten.", "at_100_C": {"easiest direction": {"r²SCAN": -25.2, "PBEsol": -30.6, "RPBE": -23.7, "spread": 6.9}, "perfect crystal": {"r²SCAN": -52.9, "PBEsol": -56.8, "RPBE": -49.0, "spread": 7.8}}, "at_400_C": {"easiest direction": {"r²SCAN": -8.0, "PBEsol": -11.0, "RPBE": -7.1, "spread": 3.9}, "perfect crystal": {"r²SCAN": -23.3, "PBEsol": -25.5, "RPBE": -21.1, "spread": 4.4}}}}, "structures": {"of": "W in place of Ir, with one Ir vacancy, at the boundary, relaxed in r²SCAN", "cell_A": [[10.8752, 0.0, 0.0], [5.4376, 11.5349, 0.0], [0.0, 0.0, 23.2829]], "boundary_at_z_A": 11.64, "symbols": "Ir Ir Ir Ir Ir Ir Ir Ir Ir Ir Ir Ir Ir Ir Ir Ir Ir Ir Ir Ir Ir Ir Ir Ir Ir Ir Ir Ir Ir Ir Ir Ir Ir Ir Ir Ir Ir Ir Ir Ir Ir Ir Ir Ir Ir Ir Ir Ir Ir Ir Ir Ir Ir Ir Ir Ir Ir Ir Ir Ir Ir Ir Ir Ir Ir Ir Ir Ir Ir Ir Ir Ir Ir Ir Ir Ir Ir Ir Ir Ir Ir Ir Ir Ir Ir Ir Ir Ir Ir Ir Ir Ir Ir Ir Ir Ir Ir Ir Ir Ir Ir Ir Ir Ir Ir Ir Ir Ir Ir Ir Ir Ir Ir Ir Ir Ir Ir Ir Ir Ir Ir Ir Ir Ir Ir Ir Ir Ir Ir Ir Ir Ir Ir Ir Ir Ir Ir Ir Ir Ir Ir Ir Ir Ir Ir Ir Ir Ir Ir Ir Ir Ir Ir Ir Ir Ir Ir Ir Ir Ir Ir Ir Ir Ir Ir Ir Ir Ir Ir Ir Ir Ir Ir Ir Ir Ir Ir Ir Ir Ir Ir Ir Ir Ir Ir Ir Ir Ir Ir Ir Ir Ir Ir Ir Ir Ir Ir Ir W", "lowest_form_A": [[2.04, 9.46, 0.51], [0.68, 4.57, 0.57], [0.68, 0.23, 0.78], [0.68, 7.23, 1.7], [2.04, 2.5, 1.78], [2.04, 4.4, 21.48], [0.68, 8.8, 21.66], [2.04, 1.82, 22.41], [2.04, 6.69, 22.83], [4.76, 9.46, 0.51], [3.4, 4.57, 0.57], [3.4, 0.23, 0.78], [3.4, 7.23, 1.7], [4.76, 2.5, 1.78], [4.76, 4.4, 21.48], [3.4, 8.8, 21.66], [4.76, 1.82, 22.41], [4.76, 6.69, 22.83], [7.48, 9.46, 0.51], [6.12, 4.57, 0.57], [6.12, 0.23, 0.78], [6.12, 7.23, 1.7], [7.48, 2.5, 1.78], [7.48, 4.4, 21.48], [6.12, 8.8, 21.66], [7.48, 1.82, 22.41], [7.48, 6.69, 22.83], [10.2, 9.46, 0.51], [8.84, 4.57, 0.57], [8.84, 0.23, 0.78], [8.84, 7.23, 1.7], [10.2, 2.5, 1.78], [10.2, 4.4, 21.48], [8.84, 8.8, 21.66], [10.2, 1.82, 22.41], [10.2, 6.69, 22.83], [0.68, 9.69, 2.73], [2.04, 5.18, 2.88], [0.68, 0.71, 3.39], [2.04, 7.76, 3.96], [0.68, 3.26, 4.19], [2.04, 10.37, 4.9], [0.68, 5.82, 5.21], [2.04, 1.36, 5.64], [0.68, 8.43, 6.22], [2.04, 3.88, 6.47], [0.68, 10.95, 7.17], [2.04, 6.5, 7.49], [0.68, 1.93, 7.93], [2.03, 9.04, 8.54], [0.68, 4.52, 8.64], [2.05, 0.07, 9.46], [0.68, 7.1, 9.8], [2.04, 2.72, 10.06], [0.69, 4.88, 11.21], [0.72, 2.06, 12.25], [2.03, 7.15, 12.12], [2.05, 11.27, 12.39], [2.04, 4.18, 13.37], [0.68, 9.11, 13.48], [0.69, 6.35, 14.47], [2.04, 10.84, 15.05], [0.7, 3.75, 15.59], [2.04, 8.26, 15.82], [0.7, 1.19, 16.48], [2.04, 5.7, 16.81], [0.68, 10.18, 17.27], [2.04, 3.09, 17.83], [0.68, 7.64, 18.1], [2.04, 0.56, 18.76], [0.68, 5.02, 19.11], [2.04, 9.58, 19.54], [0.68, 2.49, 20.15], [2.04, 6.96, 20.28], [0.67, 11.44, 21.05], [3.4, 9.69, 2.73], [4.76, 5.18, 2.88], [3.4, 0.71, 3.39], [4.76, 7.76, 3.96], [3.4, 3.26, 4.19], [4.76, 10.37, 4.9], [3.4, 5.82, 5.2], [4.76, 1.35, 5.65], [3.41, 8.42, 6.2], [4.76, 3.88, 6.48], [3.39, 10.96, 7.17], [4.76, 6.5, 7.49], [3.39, 1.96, 7.92], [4.76, 9.03, 8.52], [3.4, 4.56, 8.66], [4.78, 0.05, 9.51], [3.4, 7.09, 9.79], [4.73, 2.71, 10.08], [3.42, 9.64, 10.79], [3.38, 4.88, 11.21], [3.36, 2.07, 12.25], [4.75, 7.03, 12.18], [4.78, 11.3, 12.41], [4.74, 4.29, 13.35], [3.4, 9.06, 13.5], [4.77, 1.87, 14.39], [3.38, 6.35, 14.48], [4.77, 10.86, 15.03], [3.38, 3.75, 15.59], [4.76, 8.28, 15.82], [3.37, 1.19, 16.48], [4.75, 5.7, 16.82], [3.4, 10.18, 17.26], [4.76, 3.1, 17.85], [3.4, 7.64, 18.1], [4.75, 0.57, 18.76], [3.39, 5.02, 19.12], [4.76, 9.58, 19.54], [3.4, 2.49, 20.15], [4.76, 6.96, 20.28], [3.41, 11.44, 21.05], [6.12, 9.69, 2.73], [7.48, 5.18, 2.88], [6.12, 0.71, 3.4], [7.48, 7.76, 3.96], [6.12, 3.26, 4.2], [7.48, 10.37, 4.9], [6.12, 5.82, 5.2], [7.48, 1.35, 5.65], [6.12, 8.42, 6.21], [7.48, 3.88, 6.48], [6.12, 10.96, 7.16], [7.48, 6.49, 7.49], [6.11, 1.92, 7.96], [7.48, 9.03, 8.52], [6.11, 4.54, 8.66], [7.46, 0.05, 9.52], [6.12, 7.1, 9.81], [7.48, 2.73, 10.05], [6.12, 9.65, 10.79], [6.11, 4.87, 11.21], [6.11, 2.02, 12.16], [7.48, 7.02, 12.19], [7.48, 11.32, 12.42], [7.48, 4.3, 13.34], [6.12, 9.07, 13.44], [7.48, 1.85, 14.38], [6.11, 6.36, 14.5], [7.48, 10.87, 15.02], [6.12, 3.78, 15.61], [7.48, 8.3, 15.8], [6.11, 1.17, 16.54], [7.48, 5.73, 16.81], [6.13, 10.18, 17.25], [7.48, 3.1, 17.86], [6.11, 7.63, 18.09], [7.48, 0.57, 18.78], [6.12, 5.03, 19.11], [7.48, 9.58, 19.54], [6.12, 2.5, 20.16], [7.48, 6.96, 20.27], [6.12, 11.44, 21.08], [8.84, 9.69, 2.73], [10.2, 5.18, 2.88], [8.83, 0.71, 3.4], [10.2, 7.76, 3.96], [8.84, 3.26, 4.19], [10.2, 10.37, 4.9], [8.84, 5.82, 5.2], [10.2, 1.36, 5.64], [8.83, 8.42, 6.2], [10.19, 3.88, 6.47], [8.84, 10.96, 7.16], [10.2, 6.5, 7.5], [8.85, 1.96, 7.92], [10.2, 9.04, 8.54], [8.85, 4.55, 8.66], [10.19, 0.06, 9.47], [8.83, 7.09, 9.8], [10.22, 2.71, 10.08], [8.82, 9.65, 10.78], [8.85, 4.87, 11.21], [8.84, 2.05, 12.16], [10.21, 7.11, 12.14], [10.18, 11.27, 12.4], [10.22, 4.28, 13.35], [8.83, 9.07, 13.46], [10.18, 1.86, 14.38], [8.85, 6.36, 14.49], [10.18, 10.86, 15.04], [8.84, 3.78, 15.6], [10.2, 8.27, 15.82], [8.84, 1.17, 16.54], [10.2, 5.7, 16.82], [8.83, 10.18, 17.25], [10.2, 3.1, 17.85], [8.84, 7.63, 18.09], [10.21, 0.57, 18.76], [8.84, 5.03, 19.12], [10.19, 9.58, 19.54], [8.84, 2.5, 20.16], [10.2, 6.96, 20.28], [8.84, 11.44, 21.08], [0.68, 9.56, 10.85]], "top_of_the_easiest_route_A": [[2.04, 9.46, 0.51], [0.68, 4.57, 0.57], [0.68, 0.23, 0.78], [0.68, 7.23, 1.7], [2.04, 2.5, 1.78], [2.04, 4.4, 21.48], [0.68, 8.8, 21.66], [2.04, 1.82, 22.41], [2.04, 6.69, 22.83], [4.76, 9.46, 0.51], [3.4, 4.57, 0.57], [3.4, 0.23, 0.78], [3.4, 7.23, 1.7], [4.76, 2.5, 1.78], [4.76, 4.4, 21.48], [3.4, 8.8, 21.66], [4.76, 1.82, 22.41], [4.76, 6.69, 22.83], [7.48, 9.46, 0.51], [6.12, 4.57, 0.57], [6.12, 0.23, 0.78], [6.12, 7.23, 1.7], [7.48, 2.5, 1.78], [7.48, 4.4, 21.48], [6.12, 8.8, 21.66], [7.48, 1.82, 22.41], [7.48, 6.69, 22.83], [10.2, 9.46, 0.51], [8.84, 4.57, 0.57], [8.84, 0.23, 0.78], [8.84, 7.23, 1.7], [10.2, 2.5, 1.78], [10.2, 4.4, 21.48], [8.84, 8.8, 21.66], [10.2, 1.82, 22.41], [10.2, 6.69, 22.83], [0.68, 9.7, 2.73], [2.04, 5.18, 2.88], [0.68, 0.72, 3.4], [2.04, 7.77, 3.97], [0.68, 3.27, 4.19], [2.02, 10.38, 4.89], [0.68, 5.84, 5.21], [2.05, 1.37, 5.66], [0.68, 8.45, 6.22], [2.04, 3.89, 6.47], [0.67, 10.98, 7.17], [2.05, 6.52, 7.5], [0.7, 1.96, 7.94], [2.04, 9.05, 8.54], [0.68, 4.57, 8.65], [2.02, 0.12, 9.56], [0.68, 7.12, 9.82], [2.01, 2.77, 10.14], [0.71, 9.64, 10.82], [0.69, 4.88, 11.19], [2.05, 7.02, 12.2], [2.03, 4.34, 13.31], [0.69, 8.96, 13.52], [2.01, 1.83, 14.17], [0.7, 6.36, 14.53], [2.07, 10.83, 14.98], [0.69, 3.74, 15.55], [2.05, 8.28, 15.83], [0.68, 1.16, 16.45], [2.04, 5.67, 16.83], [0.68, 10.17, 17.29], [2.04, 3.09, 17.82], [0.69, 7.63, 18.1], [2.05, 0.57, 18.73], [0.68, 5.01, 19.11], [2.05, 9.58, 19.54], [0.68, 2.49, 20.14], [2.04, 6.94, 20.28], [0.68, 11.45, 21.06], [3.4, 9.7, 2.73], [4.76, 5.18, 2.88], [3.4, 0.72, 3.4], [4.76, 7.77, 3.96], [3.4, 3.27, 4.2], [4.76, 10.38, 4.89], [3.4, 5.84, 5.21], [4.75, 1.37, 5.66], [3.4, 8.45, 6.21], [4.76, 3.89, 6.47], [3.38, 10.97, 7.14], [4.75, 6.52, 7.5], [3.4, 1.96, 7.97], [4.74, 9.05, 8.54], [3.4, 4.56, 8.65], [4.75, 0.1, 9.56], [3.4, 7.09, 9.81], [4.78, 2.78, 10.1], [3.38, 9.65, 10.84], [3.4, 4.87, 11.19], [3.53, 1.75, 12.04], [4.75, 7.02, 12.2], [5.55, 12.39, 11.76], [4.77, 4.34, 13.31], [3.4, 8.96, 13.51], [4.82, 1.84, 14.22], [3.4, 6.31, 14.55], [4.74, 10.83, 14.96], [3.4, 3.72, 15.54], [4.75, 8.28, 15.83], [3.4, 1.17, 16.44], [4.76, 5.67, 16.83], [3.4, 10.17, 17.26], [4.76, 3.09, 17.82], [3.4, 7.62, 18.1], [4.75, 0.57, 18.72], [3.4, 5.01, 19.11], [4.75, 9.58, 19.54], [3.4, 2.49, 20.15], [4.76, 6.94, 20.28], [3.4, 11.44, 21.05], [6.12, 9.7, 2.73], [7.48, 5.19, 2.88], [6.11, 0.72, 3.4], [7.48, 7.77, 3.97], [6.12, 3.27, 4.19], [7.48, 10.39, 4.9], [6.11, 5.84, 5.21], [7.48, 1.36, 5.65], [6.11, 8.45, 6.22], [7.47, 3.89, 6.47], [6.11, 10.98, 7.16], [7.47, 6.53, 7.49], [6.1, 1.96, 7.94], [7.46, 9.07, 8.55], [6.13, 4.58, 8.64], [7.47, 0.07, 9.48], [6.1, 7.15, 9.83], [7.45, 2.78, 10.04], [6.06, 9.75, 10.85], [6.11, 4.88, 11.19], [6.56, 1.07, 11.85], [7.48, 6.99, 12.2], [7.58, 11.13, 12.53], [7.46, 4.38, 13.34], [6.11, 8.97, 13.52], [7.46, 1.83, 14.24], [6.1, 6.37, 14.53], [7.46, 10.8, 15.06], [6.11, 3.76, 15.56], [7.47, 8.25, 15.85], [6.13, 1.16, 16.46], [7.48, 5.68, 16.83], [6.12, 10.17, 17.29], [7.48, 3.09, 17.83], [6.11, 7.62, 18.1], [7.48, 0.57, 18.73], [6.12, 5.01, 19.11], [7.48, 9.57, 19.54], [6.11, 2.49, 20.14], [7.47, 6.94, 20.28], [6.12, 11.44, 21.06], [8.84, 9.7, 2.73], [10.2, 5.19, 2.89], [8.84, 0.72, 3.4], [10.19, 7.77, 3.98], [8.84, 3.27, 4.19], [10.19, 10.39, 4.9], [8.84, 5.84, 5.21], [10.2, 1.36, 5.66], [8.83, 8.47, 6.25], [10.2, 3.89, 6.47], [8.83, 10.99, 7.18], [10.2, 6.53, 7.48], [8.84, 1.97, 7.92], [10.2, 9.06, 8.54], [8.84, 4.58, 8.64], [10.15, 0.07, 9.41], [8.83, 7.11, 9.78], [10.24, 2.78, 10.06], [8.82, 9.56, 10.82], [8.84, 4.93, 11.18], [8.86, 2.46, 12.15], [10.19, 7.01, 12.18], [10.17, 11.04, 12.51], [10.22, 4.38, 13.33], [8.82, 8.95, 13.54], [10.24, 1.81, 14.22], [8.84, 6.35, 14.56], [10.23, 10.8, 15.06], [8.84, 3.74, 15.56], [10.2, 8.24, 15.85], [8.84, 1.18, 16.45], [10.2, 5.67, 16.83], [8.84, 10.18, 17.27], [10.2, 3.09, 17.82], [8.84, 7.63, 18.11], [10.2, 0.57, 18.73], [8.84, 5.01, 19.12], [10.2, 9.58, 19.55], [8.84, 2.49, 20.14], [10.2, 6.94, 20.28], [8.84, 11.44, 21.06], [3.32, 11.42, 12.66]]}, "run_times": ["search for forms and paths on the learned potential PET-MAD, 21 runs (107 to 201 atoms): 2 to 3,665 s each on 8 vCPUs (AMD EPYC, AMD EPYC 9755, Intel Xeon).", "search for forms and paths on the learned potential PET-MAD, 3 runs (199 to 201 atoms): 33 to 13,940 s each on 16 vCPUs (AMD EPYC, AMD EPYC 9755, Intel Xeon).", "force constants on the learned potential PET-MAD, from which DFT's optimiser starts, 35 runs (199 to 201 atoms): 63 to 389 s each on 8 vCPUs (AMD EPYC, AMD EPYC 9755, Intel Xeon).", "r²SCAN relaxations of forms, paths and saddles in the DFT code, 38 runs (199 to 201 atoms): 23 to 391 s each on one H100.", "r²SCAN single point, with a search for lower electronic states, in the DFT code, 28 runs (107 to 201 atoms): 41 to 96 s each on one H100.", "PBEsol stresses of the perfect crystal, for its lattice, in the DFT code (1 atoms): 5 s on 16 vCPUs (AMD EPYC).", "PBEsol single point, with a search for lower electronic states, in the DFT code, 10 runs (199 to 201 atoms): 30 to 42 s each on one H100.", "RPBE stresses of the perfect crystal, for its lattice, in the DFT code (1 atoms): 5 s on 16 vCPUs (AMD EPYC).", "RPBE single point, with a search for lower electronic states, in the DFT code, 10 runs (199 to 201 atoms): 31 to 53 s each on one H100.", "r²SCAN single point, with a search for lower electronic states, in the DFT code, 2 runs (108 to 200 atoms): 49 to 76 s each on one H200.", "PBEsol single point, with a search for lower electronic states, in the DFT code (200 atoms): 31 s on one H200.", "RPBE single point, with a search for lower electronic states, in the DFT code (200 atoms): 30 s on one H200.", "r²SCAN relaxations of forms, paths and saddles in the DFT code, 6 runs (107 to 108 atoms): 486 to 1,107 s each on 8 vCPUs (AMD EPYC 9755).", "PBEsol single point, with a search for lower electronic states, in the DFT code, 4 runs (107 to 108 atoms): 189 to 401 s each on 8 vCPUs (AMD EPYC, AMD EPYC 9755).", "RPBE single point, with a search for lower electronic states, in the DFT code, 4 runs (107 to 108 atoms): 219 to 405 s each on 8 vCPUs (AMD EPYC, AMD EPYC 9755)."]}